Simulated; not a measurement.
{"property": "hyperfine couplings of a paramagnetic defect, as ESR and ENDOR would see them", "host": "bulk hexagonal BN", "formula": "BN", "defect": "O on a site of N next to an interstitial H", "symbol": "O_N–H_i", "charge": 1, "spin_S": "1/2", "method": "Every coupling is calculated by DFT, and not measured, in the plane-wave PAW program VASP 6.6.1 (a patched build), with the tensors as in Szász, Hornos, Marsman and Gali (Phys. Rev. B 88, 075202). Each is under its method's name: the screened hybrid HSE06; DD-PBE0, an unscreened hybrid with a share of 1/ε∞ = 0.262 of exact exchange (with ε∞ from r²SCAN in our DFT code); the meta-GGA r²SCAN; or the GGA PBEsol. With less exact exchange a trapped carrier tends to spread further. The cell has 168 sites, on the measured lattice (Wyckoff, Crystal Structures, volume 1, 1963), with the Γ point alone, a cutoff of 400 eV and the PAW files B, H, N and O. The starting structure and the spin came from an earlier search over sites, shapes and spins, in r²SCAN and HSE06 in our DFT code. HSE06 relaxed it at that spin, aiming at forces under 0.05 eV/Å. Each method was then made self-consistent at that one structure and spin, from HSE06's orbitals. The contact term includes VASP's perturbative term for the core's polarisation at B, N and O, which VASP finds with a GGA's potential in every method. The calculation is scalar-relativistic, with no spin–orbit coupling, and so has no g shift and no orbital term. It has no vibrations either. Nuclear spins, moments and abundances are from EasySpin's table, after Stone (IAEA INDC(NDS)-0658 and 0650).", "lab_check": "For nuclei other than transition-metal guests' own, the method passed its check against 73 measured couplings of 45 centres: HSE06's median error in a coupling's size was 7%, with 65 within 30%. DD-PBE0's was 7%, r²SCAN's 10% and PBEsol's 19%. HSE06's median error in 16 measured quadrupole couplings' sizes was 8%, and 58 of 71 centres had the point group of their source's model. Signs weren't checked, and many of the measured values were read from abstracts or from others' tables. Another 8 measured centres have no finished calculation.", "known_error": "In tests in HSE06 on a few centres, the largest coupling of the atom with the most spin changed by up to 7% in a cell twice as large (5 centres, in SiC, AlN, Si₃N₄ and HfO₂), by up to 3% with a higher cutoff and finer grids (9 centres), and by under 1% when relaxed further (10). In the first two of those tests, weaker couplings changed by up to 11% and 6%. All of those were at the Γ point. For five more centres in smaller cells of InGaZnO₄, In₂O₃ and ZnO, three of them at a mean-value point, the higher cutoff and finer grids changed none by over 4%. In narrower gaps the spin reaches further, and the errors are larger: for Se⁺ in Si, in PBEsol, 512 sites on a mesh changed the nearest Si's coupling by about 20%, and a weaker one by over a factor of two. Each PAW file was tested on a few small radicals or free ions, against all-electron X2C in PySCF in the same functional, with the coupling's operator by our own code. Each isotope below has VASP's error in a for the worst test with s-like spin, and for the worst with pure p or d spin, whose a comes from polarisation alone, where there was such a test. Those errors are percentages of the all-electron HSE06 value, and a positive one lies on the side away from zero. With p or d spin, much of r²SCAN's and PBEsol's difference from HSE06 in a is this error in the core's treatment, so b and the atoms' spins compare the functionals more fairly. The field gradients weren't tested in that way. Quadrupole couplings of B, Zn, Ga, Ge and In may be somewhat off. Searching 61 defects again, with three times the random moves, found a lower state at 7 of their 183 stable charges (4%).", "definitions": "Couplings are for H = S·A·I, with the state's whole spin S, and include the sign of the isotope's magnetic moment. The isotropic part a is the contact term. The axial part b is half of the dipolar principal value of largest size, so an axial tensor has a + 2b along its axis and a − b across it. At g = 2, 28.0 MHz splits a line by 1 mT. Vzz is the electric field gradient's principal value of largest size, and η is |Vxx − Vyy|/|Vzz|. In the methods other than HSE06, b and Vzz are from the principal values whose axes lie nearest to HSE06's. An atom's spin is the net spin, in electrons, of all the space that is nearer to it than to any other atom, so a vacancy's is shared among its neighbours. The parts by angular momentum are those within its PAW sphere, which misses much of a diffuse orbital and can take in some of a neighbour's. Places are in Å from the defect's middle. They and the axes are in the Cartesian frame of the primitive cell below. A small v is a vacancy.", "structure_in_HSE06": {"in_words": "One O lies on a 3-fold site of N, with 3 B at 1.47 to 1.55 Å. One H lies between the sites, with 1 B at 1.35 Å. Those two atoms are 2.21 Å apart.", "atoms_as_element_x_y_z_spin": ["O 0.64 -0.37 0.82 0.04", "H -0.64 0.37 -0.82 0.35", "B -0.68 0.39 0.54 0.05", "B 1.90 0.38 0.79 0.00", "B 0.62 -1.84 0.80 0.00", "N -0.65 0.36 -2.63 0.16"]}, "spin_on_all_atoms_by_element": {"HSE06": {"B": 0.1, "H": 0.34, "N": 0.51, "O": 0.04}, "DD-PBE0": {"B": 0.1, "H": 0.35, "N": 0.51, "O": 0.04}, "r²SCAN": {"B": 0.1, "H": 0.33, "N": 0.54, "O": 0.04}, "PBEsol": {"B": 0.14, "H": 0.31, "N": 0.51, "O": 0.04}}, "isotopes": {"¹H": {"I": "1/2", "γ/2π_MHz/T": 42.577, "natural_abundance_percent": 99.9885, "tests_on_radicals": {"with s-like spin": {"all_electron_a_in_HSE06_MHz": 1440, "VASP's_error_percent": {"HSE06": 0, "r²SCAN": 1, "PBEsol": 0}}}}, "¹⁷O": {"I": "5/2", "γ/2π_MHz/T": -5.774, "Q_barn": -0.0256, "natural_abundance_percent": 0.038, "tests_on_radicals": {"with s-like spin": {"all_electron_a_in_HSE06_MHz": -275, "VASP's_error_percent": {"HSE06": 3, "r²SCAN": 15, "PBEsol": 6}}, "with pure p spin": {"all_electron_a_in_HSE06_MHz": -58.8, "VASP's_error_percent": {"HSE06": 5, "r²SCAN": 69, "PBEsol": 19}}, "VASP's_error_in_b_in_HSE06_percent": 2}}, "¹⁴N": {"I": "1", "γ/2π_MHz/T": 3.078, "Q_barn": 0.02044, "natural_abundance_percent": 99.632, "tests_on_radicals": {"with s-like spin": {"all_electron_a_in_HSE06_MHz": 127, "VASP's_error_percent": {"HSE06": 2, "r²SCAN": 13, "PBEsol": 5}}, "with pure p spin": {"all_electron_a_in_HSE06_MHz": 26.2, "VASP's_error_percent": {"HSE06": 6, "r²SCAN": 67, "PBEsol": 22}}, "VASP's_error_in_b_in_HSE06_percent": 3}}, "¹¹B": {"I": "3/2", "γ/2π_MHz/T": 13.663, "Q_barn": 0.04059, "natural_abundance_percent": 80.1, "tests_on_radicals": {"with s-like spin": {"all_electron_a_in_HSE06_MHz": 375, "VASP's_error_percent": {"HSE06": 1, "r²SCAN": 2, "PBEsol": 4}}, "with pure p spin": {"all_electron_a_in_HSE06_MHz": -22.0, "VASP's_error_percent": {"HSE06": 99, "r²SCAN": -81, "PBEsol": 5}}, "VASP's_error_in_b_in_HSE06_percent": 2}}}, "about_the_shells": "No symmetry was imposed on the runs. The approximate point group has those of the crystal's operations that keep the nearby atoms within 0.07 Å (0.2 Å in a flexible network, if its bonds match), and the main spins and their couplings within 15%, in HSE06 or on a mesh if one was run. Spins and tensors are averaged over it, since the supercell and its k-point often have less symmetry than the defect. Where they split like nuclei by more than that, the group found is too low. A shell is the nuclei of one element that lie about as far from the defect's middle and whose principal values match within about 5% of the largest, by symmetry or by chance. Its values are their mean, and its place, neighbours and axis are those of one of them. Only the defect's own atoms, those with the most spin and the most strongly coupled are given, and none that lies nearly as close to the defect's image in the next cell. The values are for one frozen structure, whose spin can be gathered on fewer atoms than ESR finds. A real centre that hops or tunnels between like distortions shows their average, and one on another of the host's sites may differ.", "approximate_point_group": "Cs", "shells": [{"nucleus": "¹H", "count": 1, "role": "the defect's own and the one with the most spin in HSE06", "place_Å": "-0.64 0.37 -0.82", "neighbours": "1 B at 1.35 Å", "spin_on_each_atom": {"HSE06": 0.345, "DD-PBE0": 0.348, "r²SCAN": 0.326, "PBEsol": 0.305}, "spin_in_its_sphere_in_HSE06": {"s": 0.197, "p": 0.006}, "isotropic_a_MHz": {"HSE06": 748, "DD-PBE0": 755, "r²SCAN": 734, "PBEsol": 630}, "axial_b_MHz": {"HSE06": 13.3, "DD-PBE0": 13.4, "r²SCAN": 12.9, "PBEsol": 11.8}, "principal_values_in_HSE06_MHz": [775, 736, 734], "axis_of_b_in_HSE06": "0.13 -0.08 0.99"}, {"nucleus": "¹⁷O", "count": 1, "role": "the defect's own", "place_Å": "0.64 -0.37 0.82", "from_the_nearest_atom_with_the_most_spin_Å": 2.21, "neighbours": "3 B at 1.47 to 1.55 Å", "spin_on_each_atom": {"HSE06": 0.038, "DD-PBE0": 0.038, "r²SCAN": 0.038, "PBEsol": 0.038}, "spin_in_its_sphere_in_HSE06": {"s": 0.003, "p": 0.03}, "isotropic_a_MHz": {"HSE06": -30.4, "DD-PBE0": -30.6, "r²SCAN": -32.7, "PBEsol": -28.0}, "core's_part_of_a_in_HSE06_MHz": 5.09, "axial_b_MHz": {"HSE06": -6.89, "DD-PBE0": -6.93, "r²SCAN": -6.78, "PBEsol": -6.41}, "principal_values_in_HSE06_MHz": [-44.2, -23.7, -23.4], "axis_of_b_in_HSE06": "0.43 -0.25 0.87", "quadrupole_coupling_eQVzz/h_MHz": {"HSE06": 5.6, "DD-PBE0": 5.6, "r²SCAN": 5.29, "PBEsol": 5.23}, "η_in_HSE06": 0.18}, {"nucleus": "¹⁴N", "count": 1, "place_Å": "-0.65 0.36 -2.63", "from_the_nearest_atom_with_the_most_spin_Å": 1.81, "neighbours": "3 B at 1.46 Å", "spin_on_each_atom": {"HSE06": 0.163, "DD-PBE0": 0.164, "r²SCAN": 0.171, "PBEsol": 0.146}, "spin_in_its_sphere_in_HSE06": {"s": 0.009, "p": 0.114}, "isotropic_a_MHz": {"HSE06": 21.1, "DD-PBE0": 21.2, "r²SCAN": 25.7, "PBEsol": 17.0}, "core's_part_of_a_in_HSE06_MHz": -8.64, "axial_b_MHz": {"HSE06": 9.07, "DD-PBE0": 9.1, "r²SCAN": 9.54, "PBEsol": 7.89}, "principal_values_in_HSE06_MHz": [39.2, 12.0, 12.0], "axis_of_b_in_HSE06": "0.01 -0.01 1.00", "quadrupole_coupling_eQVzz/h_MHz": {"HSE06": 0.9, "DD-PBE0": 0.88, "r²SCAN": 0.99, "PBEsol": 1.03}, "η_in_HSE06": 0.04}, {"nucleus": "¹⁴N", "count": 2, "place_Å": "-1.90 -0.36 0.78", "from_the_nearest_atom_with_the_most_spin_Å": 2.16, "neighbours": "3 B at 1.44 to 1.46 Å", "spin_on_each_atom": {"HSE06": 0.138, "DD-PBE0": 0.138, "r²SCAN": 0.138, "PBEsol": 0.131}, "spin_in_its_sphere_in_HSE06": {"s": 0.006, "p": 0.098}, "isotropic_a_MHz": {"HSE06": 12.4, "DD-PBE0": 12.5, "r²SCAN": 15.6, "PBEsol": 9.16}, "core's_part_of_a_in_HSE06_MHz": -7.53, "axial_b_MHz": {"HSE06": 7.74, "DD-PBE0": 7.75, "r²SCAN": 7.8, "PBEsol": 7.1}, "principal_values_in_HSE06_MHz": [27.9, 4.95, 4.46], "axis_of_b_in_HSE06": "-0.26 -0.11 0.96", "quadrupole_coupling_eQVzz/h_MHz": {"HSE06": 0.74, "DD-PBE0": 0.74, "r²SCAN": 0.74, "PBEsol": 0.74}, "η_in_HSE06": 0.58}, {"nucleus": "¹¹B", "count": 1, "place_Å": "-0.68 0.39 0.54", "from_the_nearest_atom_with_the_most_spin_Å": 1.35, "neighbours": "1 H at 1.35 Å, 2 N at 1.45 Å and 1 O at 1.55 Å", "spin_on_each_atom": {"HSE06": 0.053, "DD-PBE0": 0.053, "r²SCAN": 0.048, "PBEsol": 0.057}, "spin_in_its_sphere_in_HSE06": {"s": 0.004, "p": 0.063}, "isotropic_a_MHz": {"HSE06": 1.19, "DD-PBE0": 1.05, "r²SCAN": 5.43, "PBEsol": 9.58}, "core's_part_of_a_in_HSE06_MHz": -10.5, "axial_b_MHz": {"HSE06": 12.7, "DD-PBE0": 12.8, "r²SCAN": 12.1, "PBEsol": 11.3}, "principal_values_in_HSE06_MHz": [26.6, -12.2, -10.8], "axis_of_b_in_HSE06": "-0.21 0.12 0.97", "quadrupole_coupling_eQVzz/h_MHz": {"HSE06": -2.16, "DD-PBE0": -2.18, "r²SCAN": -2.15, "PBEsol": -1.93}, "η_in_HSE06": 0.68}, {"nucleus": "¹¹B", "count": 2, "place_Å": "-3.15 0.37 0.78", "from_the_nearest_atom_with_the_most_spin_Å": 2.98, "neighbours": "3 N at 1.44 to 1.46 Å", "spin_on_each_atom": {"HSE06": 0.003, "DD-PBE0": 0.003, "r²SCAN": 0.003, "PBEsol": 0.006}, "spin_in_its_sphere_in_HSE06": {"s": -0.001, "p": -0.002}, "isotropic_a_MHz": {"HSE06": -4.75, "DD-PBE0": -4.75, "r²SCAN": -5.38, "PBEsol": -3.75}, "core's_part_of_a_in_HSE06_MHz": 0.27, "axial_b_MHz": {"HSE06": 0.89, "DD-PBE0": 0.89, "r²SCAN": 0.86, "PBEsol": 0.77}, "principal_values_in_HSE06_MHz": [-6.11, -5.16, -2.97], "axis_of_b_in_HSE06": "0.90 -0.42 0.09", "quadrupole_coupling_eQVzz/h_MHz": {"HSE06": 3.64, "DD-PBE0": 3.66, "r²SCAN": 3.66, "PBEsol": 3.36}, "η_in_HSE06": 0.13}, {"nucleus": "¹¹B", "count": 2, "place_Å": "-1.90 -1.80 0.78", "from_the_nearest_atom_with_the_most_spin_Å": 2.97, "neighbours": "3 N at 1.43 to 1.45 Å", "spin_on_each_atom": {"HSE06": 0.008, "DD-PBE0": 0.008, "r²SCAN": 0.008, "PBEsol": 0.011}, "spin_in_its_sphere_in_HSE06": {"s": -0.001, "p": 0.002}, "isotropic_a_MHz": {"HSE06": -3.95, "DD-PBE0": -3.94, "r²SCAN": -4.3, "PBEsol": -2.92}, "core's_part_of_a_in_HSE06_MHz": -0.42, "axial_b_MHz": {"HSE06": -0.88, "DD-PBE0": -0.88, "r²SCAN": -0.86, "PBEsol": -0.94}, "principal_values_in_HSE06_MHz": [-5.7, -3.7, -2.45], "axis_of_b_in_HSE06": "0.97 -0.12 0.22", "quadrupole_coupling_eQVzz/h_MHz": {"HSE06": 3.67, "DD-PBE0": 3.69, "r²SCAN": 3.7, "PBEsol": 3.39}, "η_in_HSE06": 0.13}, {"nucleus": "¹¹B", "count": 2, "place_Å": "-1.92 -0.37 -2.64", "from_the_nearest_atom_with_the_most_spin_Å": 2.35, "neighbours": "3 N at 1.44 to 1.46 Å", "spin_on_each_atom": {"HSE06": 0.004, "DD-PBE0": 0.004, "r²SCAN": 0.004, "PBEsol": 0.006}, "spin_in_its_sphere_in_HSE06": {"s": -0.001, "p": 0.001}, "isotropic_a_MHz": {"HSE06": -3.68, "DD-PBE0": -3.69, "r²SCAN": -4.2, "PBEsol": -2.77}, "core's_part_of_a_in_HSE06_MHz": -0.18, "axial_b_MHz": {"HSE06": 1.18, "DD-PBE0": 1.19, "r²SCAN": 1.17, "PBEsol": 1.1}, "principal_values_in_HSE06_MHz": [-5.68, -4.04, -1.31], "axis_of_b_in_HSE06": "0.66 0.38 0.65", "quadrupole_coupling_eQVzz/h_MHz": {"HSE06": 3.71, "DD-PBE0": 3.73, "r²SCAN": 3.74, "PBEsol": 3.44}, "η_in_HSE06": 0.16}], "agreement_between_methods": {"about": "Each is against HSE06. The overlap is 1 − Σ|s − s′|/Σ(|s| + |s′|) over all atoms, and is 1 where their spins are the same. The counts and the mean are over the shells above that have a principal value of 5 MHz or more in HSE06, and the mean is of the changes' sizes, in the principal value whose axis lies nearest to that of HSE06's largest. DD-PBE0 has nearly HSE06's share of exact exchange in this host, so their agreement is little test.", "DD-PBE0": {"overlap_of_the_atoms'_spins": 1.0, "shells_with_the_same_sign_of_a": "8 of 8", "same_strongest_shell": true, "mean_change_in_the_largest_principal_value_percent": 0}, "r²SCAN": {"overlap_of_the_atoms'_spins": 0.97, "shells_with_the_same_sign_of_a": "8 of 8", "same_strongest_shell": true, "mean_change_in_the_largest_principal_value_percent": 9}, "PBEsol": {"overlap_of_the_atoms'_spins": 0.93, "shells_with_the_same_sign_of_a": "8 of 8", "same_strongest_shell": true, "mean_change_in_the_largest_principal_value_percent": 16}}, "host_crystal": {"space_group": "P6_3/mmc", "primitive_cell_Å": ["2.5040 0.0000 0.0000", "-1.2520 2.1685 0.0000", "0.0000 0.0000 6.6610"], "supercell_matrix": [[-2, 3, -1], [-2, 3, 1], [5, 3, -1]], "nearest_image_Å": 12.8}, "run_times": ["a rough start in PBEsol or PBEsol+U, an HSE06 relaxation, and the couplings in HSE06 and then in the three other methods, in VASP (169 atoms): 2,010 s on 16 vCPUs (AMD EPYC)."]}